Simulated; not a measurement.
{"formula": "BaMnSn2Br8", "space_group": "P-1", "property": "magnetic ground state among collinear orders", "method": {"name": "r²SCAN+U+rVV10 (U = 1.7 eV on Mn)", "program": "dft", "known_error": "On oxides and halides with a U in our tests, it told rightly whether a magnet has a net moment or is an antiferromagnet in 158 of 184, missed measured ordered moments by 0.3 μB on average, and gave an order to 10 of 11 that really have none. Its competing phases and elements may have used any of our builds. Put on one zero, their energies agreed within 0.13 meV per atom in nine of ten, but about one magnetic run in fifty ended in another state."}, "notes": ["The moments are spins alone, and a site's is that within a sphere whose radius is about 0.4 of its atom's shortest bond.", "The values with spin–orbit coupling rest on a further run, with no atom moved and the spins started along c. All the others leave it out.", "In our tests on five chlorides and bromides, the gap in r²SCAN with a U was up to 1.5 eV too narrow."], "caution": "Some of these results are doubtful; see the notes after them.", "values": {"magnetic_order": "antiferromagnetic", "kind_of_order_is_decided_in_this_method": true, "net_moment_μB_per_formula_unit": 0.0, "site_moments_μB": {"Mn": [4.53, -4.53]}, "with_spin_orbit": {"sizes_of_spin_moments_μB": {"Mn": 4.53}}, "without_it_on_the_same_k_points": {"sizes_of_spin_moments_μB": {"Mn": 4.53}}, "list_of_orders": [{"order": "the ground state's order (spins opposed in none of the Mn–Mn pairs at 6.29 Å, all at 7.44 Å and all at 8.30 Å)", "energy_meV_per_magnetic_atom": -0.7}, {"order": "spins opposed in none of the Mn–Mn pairs at 6.29 Å, all at 7.44 Å and none at 8.30 Å", "energy_meV_per_magnetic_atom": -0.6}, {"order": "spins opposed in all of the Mn–Mn pairs at 6.29 Å, all at 7.44 Å and none at 8.30 Å", "energy_meV_per_magnetic_atom": -0.5}, {"order": "spins opposed in all of the Mn–Mn pairs at 6.29 Å, all at 7.44 Å and all at 8.30 Å", "energy_meV_per_magnetic_atom": -0.5}, {"order": "parallel spins", "energy_meV_per_magnetic_atom": 0}]}, "structure": {"cell": {"a": 6.291, "b": 7.438, "c": 8.304, "alpha": 89.19, "beta": 104.77, "gamma": 94.8}, "sites": [["Ba", "1a", 0, 0, 0], ["Mn", "1b", 0, 0, 0.5], ["Sn", "2i", 0.5094, 0.5931, 0.2762], ["Br", "2i", 0.2203, 0.2274, 0.3399], ["Br", "2i", 0.3596, 0.042, 0.771], ["Br", "2i", 0.1378, 0.7223, 0.3615], ["Br", "2i", 0.251, 0.6098, -0.0358]], "relaxed_in": "r²SCAN+U+rVV10 (U = 1.7 eV on Mn)", "starting_structure": "a calculated one from the Alexandria database"}, "ground_state": {"method": "r²SCAN+U+rVV10", "program": "dft", "energy_above_hull_meV_per_atom": 59}, "notes_on_the_results": {"notes": ["By their coarse meshes of k-points, the list's energies can be several meV off.", "The lowest orders that were compared lie within 1 meV per magnetic atom of each other, so in this method the crystal would order only below about 10 K, if at all, unless other pairs of spins couple more strongly.", "The crystal's relaxation moved far from the starting structure.", "Spins are parallel out to 6.29 Å, and opposed in all of the Mn–Mn pairs at 7.44 Å and in all at 8.30 Å. The spins form alternating (0 1 −1) layers, 5.5 Å apart. With its spins parallel, the net moment is 5.00 μB per formula unit, which counts the spin outside the spheres too.", "This is the lowest state found from 12 collinear starts. The list's distances and energies, per Mn, are from rougher runs with fewer k-points, on the structure relaxed from parallel spins. With the full k-points, and relaxed only where that promised a gain, this state lies 0.7 meV per Mn below parallel spins. Relaxing this order promised next to no gain, so its structure is the one to which the parallel start relaxed. The list leaves out further states, from −0.5 up."]}}